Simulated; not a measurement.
{"formula": "RbCl", "space_group": "Fm-3m", "property": "the elastic constants, and the bulk, shear and Young's moduli, in a hybrid", "method": {"name": "small strains in a hybrid, starting from the crystal as relaxed in HSEsol", "program": "dft", "run_in": "HSEsol", "as_run": ["The DFT code strained the relaxed crystal in HSEsol. Its stresses are corrected for a coarse k-mesh by runs of r²SCAN."], "in_general": "The crystal is strained slightly along each independent direction, in the hybrid that relaxed it and its own magnetic order. Each cell's atoms are relaxed on a coarse k-mesh, and r²SCAN's change of stress on a fine one corrects for that, except in a magnetic or correlated insulator, or where a strain nearly closes r²SCAN's gap. The moduli are Hill's means at 0 K. The DFT code relaxes the crystal and each strained cell's atoms, and gives the stresses. Our own scripts combine them and fit the constants."}, "notes": ["The DFT code strained the relaxed crystal in HSEsol. Its stresses are corrected for a coarse k-mesh by runs of r²SCAN."], "caution": "Some of these results are doubtful; see the notes after them.", "structure": {"cell": {"a": 6.539}, "sites": [["Rb", "4a", 0, 0, 0], ["Cl", "4b", 0.5, 0.5, 0.5]], "relaxed_in": "HSEsol", "starting_structure": "a measured one from the Crystallography Open Database"}, "values": {"bulk_modulus_in_GPa": 17, "shear_modulus_in_GPa": 9, "Young's_modulus_in_GPa": 22}, "notes_on_the_results": {"notes": ["Elastic constants in GPa (atoms relaxed under strains of about 1%): C₁₁ = 40.2, C₁₂ = 5.6, C₄₄ = 5.2.", "A polycrystal, by Hill's mean: bulk modulus 17.1 GPa, shear modulus 8.7 GPa, Young's modulus 22.2 GPa, Poisson's ratio 0.28. The crystal is so anisotropic that the mean is only a rough guide, since Reuss's and Voigt's bounds put the shear modulus between 7.3 and 10.1 GPa.", "Held at the hybrid's lattice and not its own, and with its atoms relaxed, r²SCAN gives a bulk modulus of 19.9 GPa and a shear modulus of 8.8 GPa."]}, "run_times": {"this_calculation": ["r²SCAN relaxation in a fixed cell for the elastic constants, 3 runs (2 atoms, 7×7×7 k-mesh, 1 step): 1 to 2 s each on 4 vCPUs (AMD EPYC), summing to 5 s.", "HSEsol relaxation in a fixed cell for the elastic constants, 2 runs (2 atoms, 4×4×4 k-mesh, 1 step): 3 s each on 16 vCPUs (AMD EPYC).", "r²SCAN single point for the elastic constants, 4 runs (2 atoms): from 1 s (4×4×4 k-mesh) to 1 s (7×7×7 k-mesh) on 4 vCPUs (AMD EPYC), summing to 4 s.", "Together these used 2.2 vCPU-minutes."]}}